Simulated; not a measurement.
{"formula": "Cs2SnI6", "space_group": "Fm-3m", "property": "the optical frequencies, with the atoms that move in each", "method": {"name": "lattice dynamics at Γ, starting from the crystal as relaxed in vdW-DF2", "program": "VASP 6.6.1", "run_in": "vdW-DF2", "as_run": ["VASP calculated the vibrations at Γ from displacements in vdW-DF2, for the relaxed crystal."], "in_general": "The harmonic frequencies at the zone centre of the primitive cell are calculated in the ground state's own method and magnetic order, for a metal or an insulator. They leave out the longitudinal shift, anharmonicity and the rest of the zone, so they can't show that a crystal is stable. Against 15 or more crystals' measurements, r²SCAN's and HSE06's highest frequency was typically 2 or 3% off, more if soft. Our DFT code gives the force constants, or VASP the forces on displaced atoms, from which our own scripts take them. The scripts impose the crystal's symmetry and the acoustic sum rule, and find the modes."}, "notes": ["VASP calculated the vibrations at Γ from displacements in vdW-DF2, for the relaxed crystal."], "caution": "Some of these results are doubtful; see the notes after them.", "values": {"lowest_optical_vibration_at_Γ_in_cm⁻¹": -8, "highest_vibration_at_Γ_without_the_longitudinal_shift_in_cm⁻¹": 126}, "structure": {"cell": {"a": 12.065}, "sites": [["Cs", "8c", 0.25, 0.25, 0.25], ["Sn", "4a", 0, 0, 0], ["I", "24e", 0.2494, 0, 0]], "relaxed_in": "vdW-DF2", "starting_structure": "a measured one from the Crystallography Open Database"}, "notes_on_the_results": {"notes": ["Optical vibrations at Γ in cm⁻¹, each with the element that has the largest share of its kinetic energy: 8i (×3, 100% I), 34 (×3, 93% Cs), 39 (×3, 75% Cs), 44 (×3, 100% I), 67 (×3, 93% I), 72 (×3, 85% I), 79 (×2, 100% I), 98 (100% I), 126 (×3, 71% Sn).", "The lowest frequency is too near zero to tell whether the crystal would distort, since for such a vibration a real one under 20 cm⁻¹ can't be told from an imaginary one.", "With an imaginary vibration, no element's frequency in step with its copies is given, nor the root mean square of all."], "on_the_method": {"caveats": ["The lowest frequency is too near zero to tell whether the crystal would distort, since for such a vibration a real one under 20 cm⁻¹ can't be told from an imaginary one."]}}, "run_times": {"this_calculation": ["VASP, vdW-DF2 forces in one displaced cell for Γ phonons, 5 runs (9 atoms, 6×6×6 k-mesh): 2.9 to 6.5 min each on 16 vCPUs, summing to 20 min."]}}